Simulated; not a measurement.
{"formula": "Ba8AgBi5", "space_group": "I-4", "property": "surface energy and band edges", "of": {"face": "(1 0 0)", "termination": "half a plane of AgBi, with 2 Ba at 0.79 Å beneath it as cut"}, "method": {"name": "r²SCAN+rVV10 on a slab, with HSE06 for the band edges that are marked so", "program": "dft", "known_error": "In our tests on ten faces, ionisation energies were on average 0.4 eV off in HSE06 and 0.8 in r²SCAN, and up to 1.1 and 1.7 too low (MgO), and seven faces' affinities 0.3 and 0.4 eV off on average, and up to 0.9 and 1.2; the surface energy is untested."}, "notes": ["The band edges are the crystal's own, and leave out the face's states in the gap.", "The cut leaves half of one plane on each side, and a face that ends in a whole plane can have very different values.", "The slab is bare and stoichiometric. A learned potential (PET-OMat) chose its cut and starting positions, from which r²SCAN+rVV10 relaxed it, with its middle held. A reconstruction may have been missed.", "The remaining notes are on the crystal's structure and ground state.", "The ground state's two gaps alone don't show whether spin–orbit coupling has inverted the bands.", "With spin–orbit coupling a gap in r²SCAN+rVV10 is usually too narrow, unless the bands are inverted, so it needn't be nearer the real one than the gap without."], "caution": "Some of these results are doubtful; see the notes after them.", "values": {"surface_energy_J_per_m2": 0.61, "ionisation_energy_eV": 3.48, "electron_affinity_eV": 2.57, "ionisation_energy_hse06_eV": 3.53, "electron_affinity_hse06_eV": 2.41, "gap_at_face_eV": 0.32, "filled_surface_states_above_valence_top_eV": 0.58, "tensile_surface_stress_averaged_over_directions_N_per_m": 0.3, "outer_atoms_move_out_from_slab_middle_A": {"Ag": -0.25, "Bi": 0.01}}, "structure": {"cell": {"a": 10.583, "c": 10.557}, "sites": [["Ba", "8g", 0.0741, 0.1823, 0.312], ["Ba", "8g", 0.0751, 0.3301, 0.9492], ["Ag", "2a", 0, 0, 0], ["Bi", "2c", 0, 0.5, 0.25], ["Bi", "8g", 0.1294, 0.2515, 0.6296]], "relaxed_in": "r²SCAN+rVV10", "starting_structure": "a calculated one from the Alexandria database", "slab": {"atoms": 84, "thickness_A": 15.9, "surface_cell": {"a": 10.58, "b": 21.11, "gamma": 90.0}}}, "ground_state": {"method": "r²SCAN+rVV10", "program": "dft", "energy_above_hull_meV_per_atom": 1, "magnetic_order": "none"}, "notes_on_the_results": {"notes": ["The cut breaks 10.7 Ba–Bi (3.51 to 3.85 Å) and 3.6 Ba–Ag (3.62 to 3.90 Å) bonds per nm², besides 3.6 Ba–Ba (3.93 to 4.16 Å) contacts, for the two new faces together.", "The values leave out spin–orbit coupling, which takes the crystal's gap from 0.90 to 0.58 eV, and can move both band edges. If it inverts the bands, the real face may have states that cross the gap.", "Another cut of this face gives 0.56 J/m², as the mean of its two sides.", "Another cut of this face, which the learned potential puts about as low or lower, wasn't calculated to the end or failed a check.", "The remaining notes are on the crystal's structure and ground state.", "At its size, the gap in r²SCAN+rVV10 is typically 20 to 40% too narrow, by our tests, and can be under half the real one."]}, "run_times": {"this_property": ["The learned potential PET-OMat, first guess at the structure, which DFT may not use (14 atoms): 10 s on 4 vCPUs (AMD EPYC).", "The learned potential PET-OMat, screening and relaxations of candidate slabs, 4 runs (at most 128 atoms): from 70 s (1 face) to 7.3 min (12 faces) on 16 vCPUs, summing to 11 min.", "r²SCAN+rVV10 single point, 32 runs: from 16 s (28 atoms, 4 k-points, cell with vacuum) to 4.3 min (42 atoms, 36 k-points, cell with vacuum) on 16 vCPUs, summing to 45 min.", "r²SCAN+rVV10 single point, 2 runs (14 atoms, 63 k-points): 2.0 to 2.3 min each on 4 vCPUs (Intel Xeon).", "r²SCAN+rVV10 relaxation in a fixed cell, 8 runs (cell with vacuum): from 42 s (28 atoms, 9 k-points, 6 steps) to 5.4 min (84 atoms, 6 k-points, 6 steps) on 16 vCPUs, summing to 22 min.", "r²SCAN+rVV10 single point with band energies, 4 runs (cell with vacuum): from 80 s (42 atoms, 9 k-points, bands at 14 k-points) to 9.0 min (84 atoms, 6 k-points, bands at 10 k-points) on 16 vCPUs, summing to 20 min.", "r²SCAN+rVV10 single point with band energies, 2 runs (14 atoms, bands at 1 k-point): 23 s (32 k-points) and 34 s (3×3×3 k-mesh) on 4 vCPUs (Intel Xeon).", "HSE06 single point with band energies (14 atoms, 3×3×3 k-mesh, bands at 5 k-points): 34 s on 16 vCPUs (AMD EPYC).", "HSE06 single point, 4 runs (cell with vacuum): from 76 s (28 atoms, 4 k-points) to 6.8 min (56 atoms, 2 k-points) on 16 vCPUs, summing to 13 min.", "Together these used 30 vCPU-hours.", "These runs were for 9 cuts of its faces together."]}}